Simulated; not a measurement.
{"material": "amorphous SiO₂/largely crystalline HfO₂ with an oxide layer of 75% W and 25% Sr", "family": "dipole layers between amorphous silica and largely crystalline hafnia", "design": {"dopant": "W", "codopant": "Sr", "share": 25}, "added_cations_1e14_per_cm2": {"Sr": 1.81, "W": 5.44}, "method": "Learned potentials made this structure. NEP89 quenched the two films, and PET-MAD relaxed them, and then, with every mass set to 25 u, melted the middle of the stack at 5000 K, held it at 3200 K for 4.5 ps, cooled it to 1400 K in 9 ps and then to 100 K, and relaxed it. r²SCAN at 500 eV (PAW, Γ point, dipole correction) then relaxed it for up to 12 steps, towards 0.12 eV/Å. Atoms tagged 0 stayed where the potentials put them, and those tagged 2 moved as one body. The undoped stacks' and crystalline oxides' values were calculated beforehand in the DFT code, with the same PAW files. A threshold shift is the vacuum step of a blank, which is the same stack with a layer of HfO₂, less this stack's.", "check_against_measurements": "This method missed its check: for six elements, differences between mean shifts were 0.32 V off, where 0.25 was allowed and predicting no change gives 0.44. That supports a large change's direction, and not its size. The other quantities are unchecked. Measured with Sr alone, in other stacks: the most negative of five caps of unknown dose (Kirsch et al., Applied Physics Letters, 2008), whose shifts were 0.25 to 0.6 V in size (Sivasubramani et al., VLSI Symposium 2007). No measured shift was compared for W.", "limits": "There is no silicon channel, gate metal or fixed charge, and the layer was put at the interface by hand. The potentials have no explicit long-range electrostatics. PET-MAD's energies favour large dipoles more than r²SCAN's do, so it probably exaggerates differences between layers. The slab's free faces can set its gap. The melt's height is fixed by an assumed volume for each oxide, which the added thickness mostly repeats.", "note": "This is one small glass. Its step scatters from glass to glass by 0.6 to 1.2 V, depending on the layer, so only the mean of many is a prediction. A state's shares are as the DFT code divides it among the atoms, and another division would give other shares.", "zero_of_the_shifts": "The blank only adds HfO₂ to HfO₂, which should shift nothing, yet its vacuum step lies 0.26 ± 0.05 V from that of the stack with no layer, for an unknown cause. So the zero of these shifts is unsure by about that much, and those from the blank were mostly more negative than the measured ones.", "threshold_shift_of_all_cells_V": {"mean": -0.501, "standard_error": 0.077, "cells": 128, "mean_from_the_stack_with_no_layer": -0.236}, "r2SCAN": {"vacuum_step_hafnia_less_silica_eV": -1.191, "slab_gap_eV": 2.754, "highest_filled_state_shares": {"O": 0.94, "Si": 0.04, "Hf": 0.0, "Sr": 0.01, "W": 0.0}, "lowest_empty_state_shares": {"O": 0.4, "Si": 0.01, "Hf": 0.03, "Sr": 0.0, "W": 0.57}, "threshold_shift_V": -0.368, "largest_force_left_eV_per_angstrom": 0.093, "dopants": {"Sr": {"effective_coordination_number": 5.16, "oxygen_bond_angstrom": 2.533, "share_of_its_oxygens_on_Si": 0.18, "share_of_its_oxygens_on_Hf": 0.55}, "W": {"effective_coordination_number": 4.64, "oxygen_bond_angstrom": 1.842, "share_of_its_oxygens_on_Si": 0.15, "share_of_its_oxygens_on_Hf": 0.54}}, "Si_O_Si_bridges": 45, "oxygens_on_one_Si": 6, "O_O_bonds": 0}, "structure_from_the_learned_potentials": {"cell_angstrom": [10.5, 10.5, 30.0], "elements": "O O Si O O O O Si Si O O Si O O O Si O O Si Si Si O O Si O O O Si O O Si Si O O O O O Si Si O O O Si Si O O Si O O Si O O O O O O O O O Si O Si Si O O O O Si Si O O Si O Hf O Hf O Hf Hf O O Hf Hf O O O O Hf O O O O O O O Hf O Hf O Hf O Hf O O Hf O O Hf O O O Hf O Hf O O O O O Hf O O O Hf O O O O Hf Hf O Hf Hf Hf O O O Hf O O O O O Hf O O O O O Sr O O O O W O O O O Sr W W W O O W O O O W O O", "tags": "0111010001010011100100100000110011000100101011101110101000011010111101111122111211212222112221121111121221112222222211111211121212211212222112221111111111111111111111111111", "positions_angstrom": [[2.293, 9.936, 7.015], [7.85, 0.425, 9.765], [9.273, 6.343, 10.662], [3.322, 4.908, 10.855], [10.026, 10.475, 7.22], [1.176, 6.942, 13.261], [7.614, 9.796, 5.911], [3.198, 8.731, 6.42], [0.568, 2.601, 8.488], [9.54, 2.601, 14.234], [9.346, 1.275, 5.123], [3.968, 1.421, 10.853], [1.461, 1.271, 8.496], [9.196, 4.045, 5.254], [2.389, 2.208, 14.028], [6.567, 5.994, 9.574], [8.98, 4.856, 11.282], [6.15, 9.936, 8.067], [1.002, 10.329, 7.914], [7.65, 3.901, 11.32], [3.392, 6.002, 7.296], [3.493, 7.612, 7.573], [6.627, 3.889, 12.589], [0.441, 7.893, 5.62], [5.853, 1.203, 6.105], [0.282, 7.858, 7.262], [1.754, 5.787, 7.363], [6.083, 5.442, 6.562], [7.937, 6.815, 9.875], [5.132, 0.387, 10.333], [0.398, 6.431, 8.072], [9.341, 2.633, 6.044], [6.791, 4.44, 10.03], [3.717, 2.564, 9.738], [2.081, 8.043, 5.348], [0.166, 2.857, 6.946], [4.703, 9.292, 5.938], [3.079, 4.005, 9.512], [6.062, 10.117, 6.45], [10.09, 9.16, 5.039], [4.825, 3.334, 14.429], [6.029, 2.026, 8.566], [4.05, 6.267, 11.368], [9.2, 10.286, 5.815], [1.0, 9.545, 9.37], [1.49, 3.772, 9.163], [1.152, 10.316, 10.816], [9.614, 5.577, 7.476], [10.248, 0.634, 11.055], [5.737, 2.622, 13.205], [9.686, 2.416, 9.28], [6.267, 6.156, 8.005], [2.666, 6.798, 17.75], [4.55, 5.86, 6.095], [2.546, 0.646, 11.038], [10.116, 6.56, 5.108], [7.469, 5.895, 5.789], [5.995, 3.833, 6.566], [8.076, 2.392, 7.023], [6.307, 0.557, 9.232], [9.47, 7.281, 11.954], [9.087, 5.544, 5.9], [9.01, 1.414, 10.351], [3.85, 4.76, 8.266], [1.168, 9.23, 12.013], [2.935, 7.442, 11.273], [5.338, 6.596, 10.452], [2.111, 8.049, 12.535], [6.465, 2.39, 7.048], [8.177, 2.381, 11.326], [0.096, 6.464, 9.667], [10.051, 7.026, 13.453], [6.352, 4.573, 21.313], [8.31, 0.455, 20.676], [4.668, 0.544, 22.952], [8.16, 1.806, 24.531], [6.387, 8.138, 13.795], [1.402, 5.361, 17.146], [10.042, 8.441, 19.774], [6.406, 2.957, 24.96], [2.83, 9.924, 17.16], [2.73, 8.893, 19.127], [9.906, 4.392, 23.428], [8.352, 9.503, 19.257], [4.667, 5.794, 22.946], [9.913, 0.516, 24.905], [1.156, 0.55, 22.947], [4.662, 7.054, 24.528], [9.898, 4.44, 21.246], [0.846, 4.707, 19.031], [9.916, 8.207, 24.958], [8.163, 8.522, 23.144], [4.665, 8.521, 23.139], [5.737, 8.559, 17.71], [2.747, 4.356, 16.028], [4.661, 1.806, 24.531], [8.118, 1.948, 19.438], [4.619, 6.569, 18.018], [1.472, 7.637, 20.169], [4.549, 3.912, 20.624], [6.469, 10.247, 21.259], [1.158, 1.807, 24.529], [4.445, 10.337, 18.923], [1.157, 3.274, 23.138], [1.159, 7.057, 24.524], [2.936, 9.921, 21.196], [3.241, 8.569, 13.611], [8.048, 5.631, 20.758], [6.416, 0.516, 24.902], [4.66, 3.268, 23.136], [2.909, 5.764, 24.89], [9.913, 9.644, 23.431], [8.156, 5.8, 22.947], [2.908, 4.387, 23.425], [8.157, 3.273, 23.14], [1.151, 5.797, 22.944], [10.416, 1.696, 18.065], [3.18, 2.166, 21.044], [9.707, 6.866, 20.903], [1.052, 5.752, 20.813], [6.755, 6.253, 17.452], [2.91, 8.204, 24.956], [5.45, 2.259, 19.982], [4.71, 0.608, 20.773], [7.192, 7.208, 19.844], [6.411, 5.765, 24.904], [2.787, 4.763, 21.267], [6.41, 8.206, 24.961], [10.059, 8.322, 16.417], [6.416, 9.64, 23.433], [8.168, 0.549, 22.949], [1.533, 1.1, 21.038], [9.739, 3.19, 19.418], [6.409, 4.391, 23.43], [6.499, 0.551, 17.114], [9.908, 2.958, 24.958], [2.91, 0.515, 24.898], [8.162, 7.054, 24.532], [2.909, 2.956, 24.956], [4.231, 7.684, 19.549], [10.01, 9.822, 21.268], [1.162, 8.524, 23.134], [9.906, 5.766, 24.9], [2.913, 9.64, 23.431], [10.218, 1.864, 20.853], [6.55, 1.415, 13.774], [1.73, 0.373, 19.214], [7.624, 3.894, 15.761], [1.96, 1.865, 16.546], [6.583, 3.068, 17.87], [4.372, 1.583, 16.393], [0.662, 9.037, 18.095], [8.289, 4.536, 19.133], [10.325, 4.063, 16.534], [4.781, 7.695, 14.282], [9.613, 8.254, 14.388], [8.069, 8.721, 16.538], [4.899, 9.423, 15.45], [9.292, 7.274, 18.142], [7.844, 10.216, 14.502], [3.319, 2.76, 15.337], [4.905, 10.329, 17.022], [9.231, 4.054, 15.094], [4.688, 6.773, 15.793], [4.67, 4.724, 18.82], [7.418, 7.781, 18.061], [0.078, 10.311, 16.019], [9.484, 5.575, 14.025], [4.565, 2.166, 12.15], [1.103, 0.532, 17.349], [0.535, 6.676, 16.061], [4.489, 6.336, 12.972]]}, "structure_after_r2SCAN": {"cell_angstrom": [10.5, 10.5, 30.0], "elements": "O O Si O O O O Si Si O O Si O O O Si O O Si Si Si O O Si O O O Si O O Si Si O O O O O Si Si O O O Si Si O O Si O O Si O O O O O O O O O Si O Si Si O O O O Si Si O O Si O Hf O Hf O Hf Hf O O Hf Hf O O O O Hf O O O O O O O Hf O Hf O Hf O Hf O O Hf O O Hf O O O Hf O Hf O O O O O Hf O O O Hf O O O O Hf Hf O Hf Hf Hf O O O Hf O O O O O Hf O O O O O Sr O O O O W O O O O Sr W W W O O W O O O W O O", "tags": "0111010001010011100100100000110011000100101011101110101000011010111101111122111211212222112221121111121221112222222211111211121212211212222112221111111111111111111111111111", "positions_angstrom": [[2.293, 9.936, 7.015], [7.847, 0.42, 9.761], [9.273, 6.336, 10.644], [3.315, 4.912, 10.844], [10.026, 10.475, 7.22], [1.193, 6.938, 13.23], [7.614, 9.796, 5.911], [3.198, 8.731, 6.42], [0.568, 2.601, 8.488], [9.506, 2.584, 14.157], [9.346, 1.275, 5.123], [3.969, 1.428, 10.849], [1.461, 1.271, 8.496], [9.196, 4.045, 5.254], [2.417, 2.244, 13.948], [6.563, 5.998, 9.572], [8.982, 4.846, 11.248], [6.15, 9.936, 8.067], [1.002, 10.329, 7.914], [7.646, 3.904, 11.301], [3.392, 6.002, 7.296], [3.493, 7.612, 7.573], [6.639, 3.907, 12.58], [0.441, 7.893, 5.62], [5.853, 1.203, 6.105], [0.282, 7.858, 7.262], [1.754, 5.787, 7.363], [6.083, 5.442, 6.562], [7.934, 6.815, 9.87], [5.128, 0.387, 10.331], [0.398, 6.431, 8.072], [9.341, 2.633, 6.044], [6.78, 4.444, 10.018], [3.718, 2.564, 9.728], [2.081, 8.043, 5.348], [0.166, 2.857, 6.946], [4.703, 9.292, 5.938], [3.076, 4.004, 9.509], [6.062, 10.117, 6.45], [10.09, 9.16, 5.039], [4.843, 3.353, 14.415], [6.029, 2.026, 8.566], [4.04, 6.275, 11.344], [9.2, 10.286, 5.815], [1.002, 9.549, 9.368], [1.488, 3.771, 9.162], [1.152, 10.326, 10.813], [9.614, 5.577, 7.476], [10.242, 0.637, 11.046], [5.744, 2.644, 13.194], [9.683, 2.416, 9.274], [6.267, 6.156, 8.005], [2.67, 6.786, 17.687], [4.55, 5.86, 6.095], [2.544, 0.657, 11.036], [10.116, 6.56, 5.108], [7.469, 5.895, 5.789], [5.995, 3.833, 6.566], [8.076, 2.392, 7.023], [6.304, 0.557, 9.232], [9.477, 7.273, 11.93], [9.087, 5.544, 5.9], [9.005, 1.415, 10.34], [3.85, 4.76, 8.266], [1.171, 9.24, 12.007], [2.929, 7.452, 11.233], [5.327, 6.607, 10.429], [2.119, 8.056, 12.506], [6.465, 2.39, 7.048], [8.16, 2.381, 11.304], [0.1, 6.459, 9.662], [10.068, 7.017, 13.42], [6.366, 4.57, 21.257], [8.317, 0.449, 20.608], [4.682, 0.55, 22.892], [8.174, 1.812, 24.471], [6.396, 8.123, 13.733], [1.41, 5.346, 17.09], [10.047, 8.432, 19.726], [6.42, 2.963, 24.9], [2.848, 9.909, 17.088], [2.736, 8.879, 19.077], [9.92, 4.398, 23.369], [8.351, 9.497, 19.206], [4.681, 5.8, 22.887], [9.927, 0.521, 24.846], [1.17, 0.555, 22.888], [4.676, 7.059, 24.469], [9.905, 4.433, 21.187], [0.851, 4.698, 18.97], [9.929, 8.213, 24.898], [8.177, 8.528, 23.085], [4.678, 8.527, 23.08], [5.739, 8.555, 17.66], [2.78, 4.354, 15.997], [4.674, 1.812, 24.472], [8.119, 1.947, 19.382], [4.619, 6.563, 17.96], [1.476, 7.626, 20.109], [4.559, 3.911, 20.579], [6.478, 10.259, 21.199], [1.171, 1.812, 24.47], [4.464, 10.345, 18.862], [1.17, 3.279, 23.079], [1.173, 7.063, 24.465], [2.947, 9.916, 21.137], [3.252, 8.577, 13.574], [8.057, 5.619, 20.699], [6.43, 0.522, 24.843], [4.673, 3.274, 23.077], [2.923, 5.77, 24.831], [9.926, 9.65, 23.372], [8.169, 5.805, 22.888], [2.922, 4.393, 23.366], [8.171, 3.278, 23.081], [1.165, 5.803, 22.885], [10.416, 1.674, 18.01], [3.178, 2.163, 20.985], [9.717, 6.857, 20.841], [1.062, 5.743, 20.754], [6.772, 6.253, 17.39], [2.924, 8.21, 24.897], [5.46, 2.262, 19.94], [4.721, 0.609, 20.713], [7.204, 7.194, 19.788], [6.424, 5.77, 24.844], [2.794, 4.763, 21.207], [6.424, 8.212, 24.902], [10.069, 8.32, 16.365], [6.429, 9.645, 23.374], [8.182, 0.554, 22.89], [1.543, 1.085, 20.974], [9.743, 3.184, 19.36], [6.422, 4.397, 23.371], [6.506, 0.557, 17.05], [9.921, 2.964, 24.898], [2.924, 0.521, 24.839], [8.175, 7.06, 24.473], [2.923, 2.962, 24.896], [4.233, 7.676, 19.492], [10.028, 9.825, 21.201], [1.176, 8.53, 23.075], [9.92, 5.771, 24.841], [2.927, 9.646, 23.372], [10.24, 1.862, 20.781], [6.554, 1.433, 13.752], [1.764, 0.379, 19.143], [7.655, 3.917, 15.733], [1.964, 1.867, 16.479], [6.572, 3.07, 17.812], [4.369, 1.556, 16.324], [0.664, 9.048, 18.046], [8.3, 4.533, 19.072], [10.378, 4.022, 16.44], [4.792, 7.692, 14.236], [9.618, 8.246, 14.345], [8.081, 8.72, 16.491], [4.912, 9.414, 15.388], [9.299, 7.277, 18.09], [7.829, 10.192, 14.455], [3.321, 2.756, 15.287], [4.915, 10.32, 16.964], [9.247, 4.04, 15.031], [4.705, 6.762, 15.738], [4.684, 4.726, 18.774], [7.424, 7.778, 18.009], [0.101, 10.302, 15.955], [9.504, 5.565, 13.973], [4.58, 2.185, 12.13], [1.118, 0.528, 17.29], [0.524, 6.661, 16.026], [4.472, 6.329, 12.938]]}, "run_times": ["melt and quench of 2 cells with the learned potential PET-MAD, 64 runs (172 atoms): 2,326 to 5,954 s each on 4 vCPUs (AMD EPYC, Intel Xeon).", "r²SCAN relaxation, 128 runs (172 atoms): 147 to 1,812 s each on 16 vCPUs (AMD EPYC, Intel Xeon).", "HSE06 single point, 4 runs (172 atoms): 486 to 867 s each on 16 vCPUs (AMD EPYC, Intel Xeon)."]}